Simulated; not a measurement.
{"material": "amorphous Nb₆₁La₃₉ oxide", "family": "optical oxide films and glasses", "design": {"base": "La", "second": "Nb", "second_percent": 61, "third": null, "third_percent": 0, "fourth": null, "fourth_percent": 0}, "nominal_atomic_percent": {"La": 12.54, "Nb": 19.61, "O": 67.85}, "method": "One cell of this glass, which learned potentials quenched from the melt and DFT then relaxed. One cell's values scatter about the glass's. Springs kept the hot anions from pairing. So fast a quench leaves more disorder than a real glass has, and the composition may really crystallise or unmix. VASP then calculated the cells in r²SCAN+rVV10 at one k-point, without spin. A cell counts as relaxed if no force is over 0.15 eV/Å. A learned potential proposes how the ions follow a strain or a field, and directions in which it slides are pinned. That can leave one cell's modulus a fifth too high. The moduli are Voigt's averages, an upper bound. Neighbours are counted within 1.32 times the cation's usual distance to its three nearest anions, and their means are over the cations. The mean bond length averages each kind of bond's median. The formation energy is from the elements' crystals and molecules, whose runs had their own cutoff and k-meshes, with no correction. The electrons' responses are plain r²SCAN's. The spectrum is of independent electrons on a finer mesh, with the empty bands raised by HSE06's shift. Tauc's line is fitted where α is 30,000 to 200,000 per cm, and no gap is given where it ends well below the cells' lowest transitions. The index is at 633 nm, from ε∞ in a finite field, with that spectrum's dispersion.", "check_against_measurements": {"summary": "Against measurements on dense films and bulk glasses of oxides and oxynitrides, this method's mean error, and its root-mean-square error in a change, were: density 1% low and 5% (45 cases); Young's modulus 18% low and 21% (29 cases); index 1% high and 3% (34 cases); dielectric constant κ 3% low and 37% (76 cases); Tauc gap 13% low and 23% (31 cases, and 1 with no value). Over amorphous materials of all sorts, they were 1% high and 2% for 50 bond lengths, and 1% high and 13% for 53 coordination numbers. No formation energy or thermal conductivity was compared.", "properties": {"density": {"bar": "met", "least_change_taken_as_resolved": "12%"}, "Young's modulus": {"bar": "missed, with an error in a change of 21% (23% among films), against a bar of 11% and 64% for predicting no change", "least_change_taken_as_resolved": "26%"}, "refractive index": {"bar": "missed, with an error in a change of 4.1% among films, against a bar of 3.5% and 19% for predicting no change", "least_change_taken_as_resolved": "7%"}, "dielectric constant κ": {"bar": "missed, with an error in a change of 37% (45% among films), against a bar of 15% and 90% for predicting no change", "least_change_taken_as_resolved": "57%"}, "Tauc gap": {"bar": "missed, with an error in a change of 23%, against a bar of 9% and 39% for predicting no change", "least_change_taken_as_resolved": "26%"}, "mean bond length": {"bar": "missed, with an error in a change of 2.7% among films, against a bar of 2% and 22% for predicting no change", "least_change_taken_as_resolved": "4%"}, "mean coordination number": {"bar": "missed, with an error in a change of 13% (15% among films), against a bar of 10% and 69% for predicting no change", "least_change_taken_as_resolved": "17%"}}}, "known_limit": "In the comparison with measurements, five of nine films with much La or Zr had a calculated κ of 1.6 to 1.8 times the measured one, though two of LaLuO₃ had a third too little. So a rise in κ that comes from adding either may not be real.", "atoms_in_the_cell": {"La": 12, "Nb": 20, "O": 68}, "density_g_per_cm3": 5.298, "youngs_modulus_gpa": 76.788, "mean_coordination": 6.375, "mean_bond_length_angstrom": 2.217, "formation_energy_ev_per_atom": -3.237, "static_dielectric_constant": 20.544, "refractive_index": 2.098, "tauc_gap_ev": 4.653, "bulk_modulus_gpa": 73.412, "shear_modulus_gpa": 28.962, "electronic_dielectric_constant": 4.227, "hse06_gap_between_levels_at_gamma_ev": 4.616, "failures": [], "structure_from_the_learned_potential": {"cubic_cell_side_angstrom": 11.362, "positions_angstrom": {"La": [[10.417, 5.603, 10.886], [1.099, 1.956, 10.793], [3.135, 1.434, 2.93], [1.501, 8.641, 4.737], [8.975, 1.234, 7.284], [9.595, 9.875, 10.112], [6.473, 6.908, 5.3], [4.026, 10.537, 9.668], [7.68, 10.642, 3.856], [6.433, 4.479, 1.75], [0.291, 3.614, 6.133], [6.241, 6.423, 9.586]], "Nb": [[0.806, 11.137, 7.972], [4.646, 8.117, 2.706], [9.499, 6.068, 3.644], [3.062, 4.555, 0.255], [5.358, 1.011, 6.237], [9.324, 9.182, 6.696], [5.987, 2.612, 9.615], [0.835, 4.654, 2.692], [0.228, 0.411, 4.765], [9.001, 2.759, 3.35], [3.609, 7.871, 7.773], [9.236, 2.154, 0.236], [3.609, 5.313, 4.181], [10.41, 9.113, 2.136], [0.191, 7.388, 7.852], [1.856, 9.88, 1.135], [4.0, 4.121, 7.734], [8.911, 5.464, 7.505], [6.472, 0.911, 0.945], [7.707, 7.805, 0.861]], "O": [[4.598, 8.109, 6.302], [4.387, 5.289, 5.827], [3.218, 7.323, 3.835], [10.184, 3.09, 10.317], [1.203, 1.999, 4.53], [9.439, 7.594, 7.936], [2.456, 5.445, 1.86], [10.459, 4.268, 3.902], [2.264, 3.87, 7.346], [5.822, 8.807, 3.862], [4.499, 0.575, 4.683], [6.888, 1.632, 8.406], [11.249, 10.054, 0.652], [7.639, 3.738, 3.94], [5.197, 6.047, 3.23], [2.295, 0.316, 0.833], [2.61, 9.445, 8.074], [1.496, 4.478, 10.613], [7.672, 6.015, 0.273], [4.878, 2.81, 6.591], [7.954, 8.825, 5.512], [10.947, 5.604, 7.403], [4.017, 2.943, 9.289], [8.139, 1.352, 2.351], [10.994, 8.283, 6.067], [0.927, 8.572, 2.382], [10.251, 10.546, 3.323], [5.725, 7.76, 1.19], [10.682, 1.31, 0.857], [1.866, 7.154, 6.958], [7.49, 8.619, 10.614], [9.726, 7.867, 0.563], [2.086, 0.519, 9.091], [4.766, 11.303, 7.561], [8.567, 10.275, 8.057], [10.788, 0.439, 9.169], [0.122, 1.331, 6.864], [8.726, 5.336, 9.312], [9.941, 10.798, 5.868], [4.829, 8.348, 9.154], [9.213, 3.682, 6.959], [1.6, 5.122, 4.437], [5.566, 2.16, 1.952], [8.215, 0.553, 11.147], [4.82, 5.161, 11.305], [4.001, 5.946, 8.416], [10.9, 5.726, 1.905], [9.089, 3.636, 1.565], [5.365, 0.907, 10.741], [7.148, 6.211, 7.345], [0.323, 7.116, 9.663], [3.484, 9.519, 2.256], [8.919, 6.065, 5.383], [7.904, 6.397, 2.824], [10.342, 7.691, 3.605], [7.17, 0.703, 5.737], [6.069, 4.242, 8.727], [1.231, 10.657, 6.055], [3.806, 3.647, 3.505], [3.215, 2.833, 0.662], [1.428, 10.987, 3.534], [6.166, 10.768, 1.862], [0.951, 3.054, 1.944], [2.508, 9.127, 11.036], [11.246, 9.442, 8.332], [8.378, 9.112, 2.196], [9.885, 1.7, 4.65], [7.093, 2.937, 11.165]]}}, "structure_relaxed_by_dft": {"cubic_cell_side_angstrom": 11.307, "positions_angstrom": {"La": [[10.377, 5.511, 10.818], [1.038, 1.893, 10.731], [3.127, 1.386, 2.917], [1.464, 8.538, 4.697], [8.941, 1.214, 7.306], [9.592, 9.756, 10.054], [6.487, 6.887, 5.249], [4.018, 10.54, 9.686], [7.621, 10.629, 3.865], [6.43, 4.495, 1.733], [0.252, 3.572, 6.038], [6.219, 6.459, 9.554]], "Nb": [[0.878, 11.06, 7.926], [4.616, 8.053, 2.674], [9.499, 6.033, 3.61], [3.135, 4.396, 11.279], [5.333, 0.993, 6.274], [9.274, 9.135, 6.679], [5.918, 2.69, 9.599], [0.968, 4.671, 2.561], [0.228, 0.371, 4.708], [8.972, 2.777, 3.348], [3.59, 7.923, 7.742], [9.171, 2.103, 0.267], [3.623, 5.27, 4.212], [10.373, 9.073, 2.112], [0.186, 7.332, 7.826], [1.868, 9.804, 1.103], [3.896, 4.209, 7.717], [8.846, 5.418, 7.461], [6.427, 0.919, 0.947], [7.676, 7.785, 0.89]], "O": [[4.537, 8.086, 6.236], [4.4, 5.246, 5.878], [3.175, 7.235, 3.757], [10.099, 3.008, 10.258], [1.234, 1.939, 4.516], [9.369, 7.554, 7.938], [2.533, 5.33, 1.646], [10.409, 4.231, 3.852], [2.168, 3.966, 7.31], [5.795, 8.765, 3.814], [4.518, 0.566, 4.691], [6.795, 1.682, 8.39], [11.212, 10.039, 0.645], [7.586, 3.719, 3.945], [5.2, 5.995, 3.27], [2.358, 0.271, 0.759], [2.529, 9.484, 8.062], [1.389, 4.363, 10.536], [7.694, 6.01, 0.26], [4.682, 2.714, 6.754], [7.897, 8.804, 5.486], [10.876, 5.552, 7.38], [3.855, 3.233, 9.453], [8.091, 1.352, 2.311], [10.916, 8.189, 6.036], [0.926, 8.501, 2.335], [10.222, 10.515, 3.313], [5.695, 7.66, 1.163], [10.615, 1.286, 0.926], [1.864, 7.158, 6.933], [7.451, 8.616, 10.59], [9.695, 7.87, 0.566], [2.148, 0.602, 9.002], [4.81, 11.129, 7.538], [8.505, 10.225, 8.031], [10.825, 0.392, 9.185], [0.135, 1.295, 6.849], [8.65, 5.263, 9.263], [9.879, 10.738, 5.833], [4.838, 8.397, 9.095], [9.143, 3.633, 6.916], [1.592, 5.132, 4.359], [5.555, 2.175, 1.976], [8.154, 0.514, 11.09], [4.923, 5.088, 11.23], [3.906, 6.028, 8.438], [10.868, 5.696, 1.864], [9.027, 3.637, 1.551], [5.281, 1.01, 10.688], [7.102, 6.215, 7.313], [0.295, 7.12, 9.645], [3.475, 9.467, 2.243], [8.905, 6.029, 5.359], [7.887, 6.387, 2.805], [10.343, 7.658, 3.603], [7.151, 0.741, 5.745], [5.961, 4.272, 8.623], [1.226, 10.564, 5.99], [3.738, 3.604, 3.546], [3.205, 2.785, 0.686], [1.438, 10.893, 3.466], [6.087, 10.703, 1.817], [0.976, 2.995, 1.984], [2.517, 9.016, 10.959], [11.171, 9.388, 8.23], [8.345, 9.06, 2.246], [9.85, 1.685, 4.626], [7.076, 2.947, 11.088]]}}, "run_times": ["melt and quench on the learned potential PET-MAD-S 1.6 (with VASP's single points, to correct its pressure), 6 runs (99 to 100 atoms): 5,587 to 9,796 s each on 4 vCPUs (AMD EPYC, Intel Xeon).", "r²SCAN+rVV10 relaxation in VASP, 6 runs (99 to 100 atoms): 637 to 4,315 s each on 16 vCPUs (AMD EPYC, Intel Xeon).", "r²SCAN response to a field in VASP, 4 runs (99 to 100 atoms): 3,498 to 4,949 s each on 16 vCPUs (AMD EPYC, Intel Xeon).", "r²SCAN+rVV10 force constants in VASP, 4 runs (99 to 100 atoms): 745 to 1,471 s each on 16 vCPUs (AMD EPYC, Intel Xeon).", "r²SCAN+rVV10 elastic constants in VASP, 5 runs (99 to 100 atoms): 1,238 to 2,476 s each on 16 vCPUs (AMD EPYC, Intel Xeon).", "HSE06 levels in VASP, 4 runs (99 to 100 atoms): 353 to 818 s each on 16 vCPUs (AMD EPYC, Intel Xeon).", "r²SCAN optical spectrum in VASP, 4 runs (99 to 100 atoms): 735 to 1,307 s each on 16 vCPUs (AMD EPYC, Intel Xeon).", "r²SCAN response to a field in VASP (again, by damped steps, as the Born charges had missed their sum rule), 2 runs (99 to 100 atoms): 4,819 to 6,274 s each on 16 vCPUs (AMD EPYC).", "r²SCAN+rVV10 elastic constants in VASP, with no result: 1,721 s on 16 vCPUs (AMD EPYC)."]}